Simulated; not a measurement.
{"formula": "Sr2NiWO6", "space_group": "I4/m", "property": "Raman spectrum", "method": {"name": "harmonic modes at Γ, from force constants by displacements in r²SCAN+U", "program": "The DFT code, with our own scripts for the modes and their symmetries", "known_error": "In our tests on 11 magnets with a gap, ten of them with a U, half of 62 measured Raman lines were met within 1.2%, and nine in ten within 3.8%."}, "notes": ["Only a few kinds of bond are examined in naming a mode's motion, so it may also stretch others.", "The lines' areas aren't calculated.", "The magnetic order has less symmetry than the atoms, and the modes are averaged over its domains, so any splitting that it causes is left out.", "Scattering by magnons is left out.", "The values leave out spin–orbit coupling.", "The remaining notes are on the crystal's structure and ground state.", "In our tests on oxides of divalent Mn or Ni, the gap in r²SCAN with a U was mostly too narrow, by up to 1.8 eV.", "r²SCAN+U can choose the wrong magnetic order, or give one to a crystal that really has none."], "structure": {"cell": {"a": 5.555, "c": 7.967}, "sites": [["Sr", "4d", 0, 0.5, 0.25], ["Ni", "2a", 0, 0, 0], ["W", "2b", 0, 0, 0.5], ["O", "4e", 0, 0, 0.2591], ["O", "8h", 0.2221, 0.2961, 0]], "relaxed_in": "r²SCAN+U (U = 2.4 eV on Ni and 3 eV on W)", "starting_structure": "a measured one from the Crystallography Open Database"}, "values": {"lines_allowed_by_symmetry": 9, "strongest_line_cm-1": null, "strongest_line_percent_of_area": null, "strongest_line_efficiency_1e-9_per_cm_per_sr": null, "total_efficiency_1e-9_per_cm_per_sr": null, "lines": [{"frequency_cm-1": 26, "symmetry": "Eg", "kinetic_energy_and_motion": "O 94%"}, {"frequency_cm-1": 139, "symmetry": "Eg", "kinetic_energy_and_motion": "Sr 94%"}, {"frequency_cm-1": 145, "symmetry": "Bg", "kinetic_energy_and_motion": "Sr 100%"}, {"frequency_cm-1": 170, "symmetry": "Ag", "kinetic_energy_and_motion": "O 100%"}, {"frequency_cm-1": 445, "symmetry": "Eg", "kinetic_energy_and_motion": "O 100%"}, {"frequency_cm-1": 446, "symmetry": "Bg", "kinetic_energy_and_motion": "O 100%"}, {"frequency_cm-1": 621, "symmetry": "Ag", "kinetic_energy_and_motion": "O 100%; stretches W–O"}, {"frequency_cm-1": 622, "symmetry": "Bg", "kinetic_energy_and_motion": "O 100%; stretches W–O"}, {"frequency_cm-1": 853, "symmetry": "Ag", "kinetic_energy_and_motion": "O 100%; stretches W–O"}], "optical_modes_by_where_symmetry_allows_them": {"Raman": "3Ag + 3Bg + 3Eg", "infrared": "4Au + 5Eu", "neither Raman nor infrared": "Bu"}}, "measured": ["The measured highest Raman-active phonon that isn't an LO mode is 850 cm⁻¹, at room temperature, by Raman spectroscopy, on a nanocrystalline powder (Bijelić et al., Molecules, 2020).", "A measured frequency includes anharmonicity, which a harmonic one leaves out, and a mode that the measurement doesn't see can lie higher."], "ground_state": {"method": "r²SCAN+U", "program": "dft", "energy_above_hull_meV_per_atom": 0, "magnetic_order": "antiferromagnetic"}, "notes_on_the_results": {"notes": ["With the k-points that this response needs, the cell is over our size limit.", "A separate calculation of its harmonic spectrum, by frozen waves, found no imaginary mode at its own wavevectors."]}, "run_times": {"this_property": ["r²SCAN+U finite-difference Γ-point phonons with their ground state (20 atoms, 32 k-points, spin-polarised): 2.5 min on one H100 GPU.", "PBEsol single point (20 atoms, 32 k-points, spin-polarised): 16 s on 4 vCPUs (AMD EPYC).", "PBEsol DFPT Raman tensors and χ⁽²⁾ with their ground state, out of memory (20 atoms, 48 k-points, 600-point k-mesh for the field's response in a reduced basis, spin-polarised): 4.8 min on 32 vCPUs (AMD EPYC).", "Together these used 2.6 vCPU-hours and 2.5 min of an H100."]}}